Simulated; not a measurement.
{"formula": "KMgAlCl6", "space_group": "P-31c", "property": "effective masses", "method": {"name": "r²SCAN+rVV10 without spin–orbit coupling or phonons, as the bare bands' conductivity masses, averaged over each edge's carriers at 300 K", "program": "The DFT code and BoltzTraP2 26.3.1", "known_error": "We have no test on bands as narrow as its holes', whose masses depend strongly on the functional, and whose real carriers often hop as small polarons, while in our tests the electrons' masses of 12 semiconductors were 8% off HSE06's."}, "notes": ["A carrier's mass is the harmonic mean over directions.", "The distance to the next band is the least at one k-point, among the states within 0.1 eV of the edge.", "The remaining notes are on the crystal's structure and ground state.", "The gap of a halide in r²SCAN+rVV10 is typically 25 to 35% too narrow, by our tests."], "structure": {"cell": {"a": 6.268, "c": 13.57}, "sites": [["K", "2b", 0, 0, 0], ["Mg", "2c", "1/3", "2/3", 0.25], ["Al", "2d", "2/3", "1/3", 0.25], ["Cl", "12i", 0.0187, 0.3765, 0.6501]], "relaxed_in": "r²SCAN+rVV10", "starting_structure": "a calculated one from the Alexandria database"}, "values": {"electron_mass_mₑ": 0.55, "electron_masses_by_direction_mₑ": {"in the ab plane": 0.55, "along c": 0.56}, "electron_density_of_states_mass_mₑ": 0.53, "effective_density_of_conduction_states_at_300_K_per_cm3": 9.8e+18, "conduction_bottom_at": "Γ", "distance_to_the_next_conduction_band_eV": 0.34, "hole_mass_mₑ": 6.3, "hole_masses_by_direction_mₑ": {"in the ab plane": 5.1, "along c": 12}, "hole_density_of_states_mass_mₑ": 12, "effective_density_of_valence_states_at_300_K_per_cm3": 1e+21, "valence_top_at": "M", "distance_to_the_next_valence_band_eV": 0.0}, "ground_state": {"method": "r²SCAN+rVV10", "program": "dft", "energy_above_hull_meV_per_atom": 43, "magnetic_order": "none"}, "run_times": {"this_property": ["r²SCAN+rVV10 single point with band energies, 5 runs (18 atoms, 32 k-points): from 8 s (bands at 20 k-points) to 69 s (bands at 320 k-points) on 16 vCPUs (Intel Xeon), summing to 2.4 min.", "r²SCAN+rVV10 single point with band energies (18 atoms, 32 k-points, bands at 12 k-points): 19 s on 4 vCPUs (Intel Xeon).", "BoltzTraP2, band interpolation and Boltzmann transport (18 atoms, 12 bands, 322 irreducible k-points): 13 s on 4 vCPUs (AMD EPYC).", "Together these used 40 vCPU-minutes."]}}